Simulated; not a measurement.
{"formula": "Fe2NiIr", "space_group": "Pmmm", "property": "Bader charges", "method": {"name": "r²SCAN, with Bader's analysis of the density", "program": "our DFT code", "known_error": "In our tests on over 100 crystals, our DFT code's and VASP's mean charges of an element differed by 0.01 e in the median, and by about 0.3 e at most, in perchlorates, where our DFT code's match a calculation with all the electrons."}, "notes": ["A Bader charge is not an oxidation state: in a salt it's usually smaller, and in an alloy it also counts how the atoms share the space.", "Our own script averages the atoms' charges, and gives any maximum of the density on a bond between two like atoms of a non-metal or metalloid to those atoms.", "Electrons between the atoms, as in an electride, count as an atom's unless the density has a maximum there.", "The values leave out spin–orbit coupling.", "The remaining notes are on the crystal's structure and ground state.", "r²SCAN puts the magnetic metals Cr, Fe and Co too low in energy beside many of their compounds, so one that has been made can seem unstable, most of all where that element is among its competing phases.", "r²SCAN can give a metal moments that are too large, or that the real one lacks, and can choose the wrong order."], "structure": {"cell": {"a": 2.767, "b": 3.39, "c": 5.351}, "sites": [["Fe", "2q", 0, 0, 0.2453], ["Ni", "1f", 0.5, 0.5, 0], ["Ir", "1h", 0.5, 0.5, 0.5]], "relaxed_in": "r²SCAN", "starting_structure": "a calculated one from the Alexandria database"}, "values": {"mean_charges_e": {"Fe": 0.59, "Ni": -0.23, "Ir": -0.95}, "mean_basin_volumes_Å3": {"Fe": 10.2, "Ni": 12.2, "Ir": 17.5}}, "ground_state": {"method": "r²SCAN", "program": "our DFT code", "energy_above_hull_meV_per_atom": 73, "magnetic_order": "antiferromagnetic"}, "run_times": {"this_property": ["Our DFT code, r²SCAN single point with Bader charges (8 atoms, 2,048 k-points, spin-polarised): 67 s on 16 vCPUs (Intel Xeon)."]}}